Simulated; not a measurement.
{"formula": "CaSnSiO5", "space_group": "C2/c", "property": "relaxed structure and ground state", "method": {"name": "vdW-DF2", "program": "VASP 6.6.1", "in_general": "The crystal is relaxed with density functional theory in VASP, a plane-wave PAW code, using vdW-DF2, a nonlocal van der Waals functional, with spin. DFT starts from a learned potential's guess (PET-MAD or PET-OMat) where that lies near the starting structure, and from the starting structure too where the guess goes far. A few collinear magnetic orders are tried wherever a moment survives, and the relaxation keeps the starting symmetry unless such an order lowers it. All this is at 0 K, for perfectly ordered crystals, without zero-point energy, spin–orbit coupling or a Hubbard U. VASP gives the energies, forces and stresses, and our own optimiser moves the atoms and the cell, with the stress corrected for the finite cutoff."}, "values": {"volume_Å3_per_atom": 13.07, "density_g_per_cm3": 4.24, "formation_energy_eV_per_atom": -2.686, "band_gap_eV": 2.9, "least_direct_gap_eV": 2.93, "magnetic_order": "none"}, "structure": {"cell": {"a": 6.845, "b": 9.109, "c": 7.318, "beta": 113.57}, "sites": [["Ca", "4e", 0, 0.337, 0.25], ["Sn", "4a", 0, 0, 0], ["Si", "4e", 0, 0.6804, 0.25], ["O", "4e", 0, 0.0895, 0.25], ["O", "8f", 0.1101, 0.215, 0.6296], ["O", "8f", 0.1725, 0.4343, 0.912]], "relaxed_in": "vdW-DF2", "starting_structure": "a measured one from the Crystallography Open Database", "before_relaxation": {"space_group": "C2/c", "cell": {"a": 6.668, "b": 8.89, "c": 7.152, "beta": 113.36}, "sites": [["Ca", "4e", 0, 0.3372, 0.25], ["Sn", "4a", 0, 0, 0], ["Si", "4e", 0, 0.6815, 0.25], ["O", "4e", 0, 0.087, 0.25], ["O", "8f", 0.112, 0.2116, 0.63], ["O", "8f", 0.176, 0.4321, 0.9147]]}}, "measured": ["Measured at an unlisted temperature: a = 6.668 Å, b = 8.890 Å, c = 7.152 Å and β = 113.36° (Rath et al., American Mineralogist 88, 293, 2003; COD 9002892). The relaxed volume is 7.5% larger. In the measured cell, the relaxed fractional coordinates put every atom within 0.04 Å of its measured place."], "notes_on_the_results": {"notes": ["Relaxed CaSnSiO₅: space group C2/c, 16 atoms in the primitive cell, 13.07 Å³ per atom, 4.24 g/cm³", "Neighbours: Ca has 9 O (5 at 2.25 to 2.50, 2 at 2.80 and 2 at 3.26 Å) and 1 Si at 3.13 Å [4 more O at 3.83 to 3.94 Å]. Sn has 6 O (2 at 2.00, 2 at 2.16 and 2 at 2.17 Å) [SnO₆ octahedron, angles 85 to 95°]. Si has 4 O (2 at 1.66 and 2 at 1.67 Å) [SiO₄ tetrahedron, angles 102 to 113°]. O1 has 2 Sn at 2.00 Å (132° apart) and 1 Ca at 2.25 Å. O2 has 1 Si at 1.67 Å, 1 Sn at 2.17 Å (Si–O–Sn 126°) and 2 Ca at 2.50 and 2.80 Å. O3 has 1 Si at 1.66 Å, 1 Sn at 2.16 Å (Si–O–Sn 138°) and 2 Ca at 2.45 and 3.26 Å. The shortest Sn–Si distance is 3.44 Å, Ca–Sn 3.50 Å and Sn–Sn 3.66 Å.", "Formation energy: −2.686 eV per atom, from fcc Ca (space group Fm-3m), grey Sn (space group Fd-3m), Si (space group Fd-3m) and O₂ molecules.", "Magnetism: no moments survive from a start with parallel spins.", "Band gap (vdW-DF2): 2.90 eV, indirect, from the zone-boundary point k = (0.5, 0.5, 0) to Γ. The least direct gap is 2.93 eV, at Γ. Here k is in the reciprocal axes of the conventional cell."]}, "run_times": {"this_calculation": ["VASP, vdW-DF2 single point, 2 runs (16 atoms): 53 s (24 k-points, spin-polarised, light settings) and 2.1 min (96 k-points) on 32 vCPUs.", "The learned potential PET-OMat, finite-difference Hessian to precondition DFT's relaxation (16 atoms): 8 s on 4 vCPUs (AMD EPYC).", "VASP, vdW-DF2 relaxation (16 atoms, 24 k-points, 4 steps): 2.4 min on 32 vCPUs (AMD EPYC).", "VASP, vdW-DF2 single point with band energies (16 atoms, 48 k-points, bands at 144 k-points): 5.1 min on 32 vCPUs (Intel Xeon).", "Together these used 5.6 vCPU-hours."]}}